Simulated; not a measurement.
{"title": "Selective deposition: binding and first reactions of hexyne [3-hexyne] on amorphous TiO₂ with 4.1 OH per nm²", "notation": "A star marks what is bound to the surface. ·H marks a molecule or ligand that has taken up a hydrogen.", "series": [{"series": "Selective deposition: hexyne [3-hexyne] on each surface", "what_changes": "the surface"}, {"series": "Selective deposition: each inhibitor on amorphous TiO₂ with 4.1 OH per nm²", "what_changes": "the inhibitor"}], "method": {"slab": "The slab is a free film of fixed area, which a learned potential quenched from the melt and r²SCAN+rVV10 relaxed. Its lower part is held, and its back is bare. r²SCAN+rVV10 chose the places of three split water molecules on top, and found none of the potential's annealed forms lower. For this record DFT relaxed all but the 47 held atoms of the slab's 117 (Ti₃₆H₆O₇₅), in a periodic cell of 13.00 by 13.00 Å at 120° (1.46 nm²) that is 35 Å high.", "dft": "Plane-wave PAW DFT, with a cutoff of 540 eV (around which the plane waves fade out), the Γ point alone, Gaussian smearing of 0.01 eV and a dipole correction. Each gas is one molecule in a box, at the same cutoff. Structures were converged on r²SCAN+rVV10's own forces, to 0.03 eV/Å unless a doubt says otherwise, by our optimiser, in which a learned potential only chooses the next point. Each energy is then a single point with a search for lower electronic states, magnetic ones included. The values in HSE06-D3(BJ), optB88-vdW, rev-vdW-DF2 and ωB97M-V are such single points on r²SCAN+rVV10's structures, and not those methods' own minima or saddles.", "search_for_poses": "Poses of the whole molecule were proposed by the learned potential PET-MAD-S 1.6.0 and another learned potential, from 240 starts and by brief heating. DFT relaxed 7 of the lowest. The bound state is the lowest that stayed whole, of those and of the reactions' own starts, and a lower one may exist.", "search_for_reactions": "The sorts of reaction were chosen by rule, from the molecule's groups and the face's sites. Each was searched with the potential PET-MAD (PET-MAD-S 1.6, learned from r²SCAN without spin), with D3(BJ) added, from many docked starts at a few sites of each kind and from the lowest poses, by climbing from half-made bonds and by driving them. A second search with a learned potential proposed further paths. DFT followed the likeliest paths of the likeliest sorts, going by their tops and by how firmly their products are held. A product is its own path's, and a lower one may lie at another site. A saddle has a negative curvature in DFT, and was followed down on both sides. No barrier was searched for between the gas, the bound state and a path's own start. A lower path, or another reaction altogether, may exist.", "warnings": "The optimiser's points go through the program's interface for dynamics, which can warn of a trajectory's energy whenever the search jumps to an unrelated structure. A real change of electronic state at a given structure shows against its single point, and is then listed as a doubt.", "states": "All of these are r²SCAN+rVV10's, unless a key names another method. An atom's number is its place in the cell, and a bonded neighbour is any atom within about 1.3 times the sum of the covalent radii, which at a saddle can be a mere contact. Energies count from the surface before the step, with any arriving gas far away. An imaginary wavenumber is from DFT's curvature along a direction that the optimiser's model gave, so its size is a lower limit. A slab's gap and edges are those of the whole thin slab at its k-points, surface states and underside included, so they aren't the material's own. Where a molecule has no bound empty level, its LUMO is a state of its box. The dipole is the whole cell's, and is positive where its positive end is on top. Lists of vibrations hold the other atoms still, and so can give a smaller imaginary one. Positions are those of the molecule and the atoms that hold it, with the vacuum along +z."}, "known_errors": ["This method's transition states missed our check against measurements: r²SCAN+rVV10 put 18 of 19, mostly of small molecules on silicon and metals, lower against the gas than experiments do, and was off by 0.38 eV on average (76% of their mean size, or 3.7 decades in a rate at 250 °C), and rev-vdW-DF2 by 0.30 eV (59%). A second check judged r²SCAN+rVV10's mean errors by pass marks that we fixed beforehand. Its measurements are mostly of small molecules, and its desorptions mostly of weakly bound ones, near 200 K. The 55 free-energy barriers to desorption from metals were 22% off, mostly too high, which passes, but is no better than guessing one value for all (rev-vdW-DF2 was 30% off, mostly too low, and misses). Without Au and Ag r²SCAN+rVV10's error is 32%, which would miss. The 31 on bare oxides and graphite were 18% off, which passes (rev-vdW-DF2 was 29% off, and misses). The 20 prefactors of desorption were 1.5 decades off, mostly too high, which only just passes, but is no better than guessing one value for all. The 16 free-energy barriers to a first reaction on metals were 26% off, mostly too low, which misses (rev-vdW-DF2 was 26% off, mostly too low, and misses). The 14 free-energy barriers to a layer's decomposition on metals were 51% off, mostly too high, which misses, and is no better than guessing one value for all (rev-vdW-DF2 was 50% off, and misses). The worst was four times too high, in a perfect layer that left its fragments no free site, and 3 more layers gave no value. The 10 chances that a precursor reacts at a collision were 4.2 decades off, too high in 8, which misses, and is no better than guessing one value for all (rev-vdW-DF2 was 4.0 decades off, too high in 8, and misses). About half of those references are our estimates from the dose that saturates a face, whereas the calculation is for its best site. The 12 chances that H₂ or CH₄ reacts at a collision with a metal were 1.6 decades off, too high in 12, which passes (rev-vdW-DF2 was 1.0 decades off, too high in 10, and passes). The 43 full layers' densities were 27% off, which misses. On metals the outcome was right for 42 of 43 molecules that react on heating, and 18 of 27 that leave whole, which misses. Another 5 of its slowest cases hadn't ended. No rate was checked for a precursor of Mo, Ru or Hf, on a native oxide, or for any precursor on a layer.", "In r²SCAN+rVV10, 39 bound states moved by 0.02 eV on average (1% of the binding), and by 0.2 eV at most. The tops of 34 fastest reactions moved by 0.11 eV (11% of the barrier): four were lower by 0.1 to 0.5 eV, and three were higher, the worst by 0.8 and 1.2 eV. Once a slower reaction's top fell by 0.5 eV, which made it the fastest. Both searches share their potentials and their rules for sites, so they can miss the same path.", "Outside the rates, energies are electronic ones, extrapolated to no smearing, with no zero-point, thermal or entropy terms and no spin–orbit coupling. They hold for this slab and coverage, and the slab's size wasn't varied for this case.", "The face is one ideal slab, without steps, defects or impurities other than any that its description names, and it carries one such molecule in each cell.", "These are calculated steps on ideal slabs, and no forecast of whether or where a film grows, even where the methods agree. A rule that we built on such steps called 22 of 50 published cases of selective deposition rightly (44%), where always saying “no selectivity” gets 25."], "binding": {"value": {"quantity": "adsorption energy, which is negative where it binds. With its sign turned it's the barrier to desorption, if none lies in the way of adsorption", "eV": {"r²SCAN+rVV10": -0.94, "HSE06-D3(BJ)": -1.08, "optB88-vdW": -1.09, "rev-vdW-DF2": -0.84, "ωB97M-V": -0.97}, "agreement": "The slab's 5 methods with dispersion agree on the sign, and span 0.25 eV, or 27% of r²SCAN+rVV10's value."}, "relaxed_poses_above_the_lowest_in_r²SCAN+rVV10_eV": "0.00, 0.00, 0.00, 0.00, 0.01, 0.05, 0.05. These are the relaxations' own energies, before any search for a lower magnetic state.", "shortest_distances_Å": {"its C to the face's H": 2.14}, "states": {"the surface alone": {"bonded_neighbours_Å": {"H116": "O115 0.96"}, "bader_charges_e": {"H116": 0.6}, "gap_eV": {"r²SCAN+rVV10": 3.22, "HSE06-D3(BJ)": 4.4}, "band_edges_from_the_vacuum_eV": {"r²SCAN+rVV10": {"highest_filled": -7.82, "lowest_empty": -4.6}, "HSE06-D3(BJ)": {"highest_filled": -8.55, "lowest_empty": -4.15}}, "dipole_e_Å": 0.3}, "the free molecule": {"bonded_neighbours_Å": {"C118": "H126 1.09, H124 1.09, H125 1.09, C119 1.53", "C120": "C121 1.21, C119 1.45", "C121": "C120 1.21, C122 1.45"}, "bader_charges_e": {"C118": 0.06, "C120": -0.21, "C121": -0.21}, "homo_lumo_gap_eV": {"r²SCAN+rVV10": 5.93, "HSE06-D3(BJ)": 6.21}}, "the bound molecule": {"bonded_neighbours_Å": {"H116": "O115 0.98", "C118": "H126 1.09, H124 1.09, H125 1.09, C119 1.53", "C120": "C121 1.21, C119 1.46", "C121": "C120 1.21, C122 1.46"}, "bader_charges_e": {"H116": 0.61, "C118": 0.06, "C120": -0.23, "C121": -0.23, "sum over the atoms from the gas": 0.05}, "gap_eV": {"r²SCAN+rVV10": 2.26, "HSE06-D3(BJ)": 3.29}, "dipole_e_Å": 0.4}}, "vibrations": {"method": "r²SCAN+rVV10, harmonic, with imaginary wavenumbers written as negative", "moving_atoms": "C6H10", "zero_point_energy_less_the_reactants_eV": 0.04, "wavenumbers_per_cm": [3116, 3116, 3113, 3108, 3055, 3045, 3033, 3029, 3015, 3012, 2294, 1494, 1492, 1486, 1480, 1467, 1454, 1398, 1396, 1341, 1332, 1293, 1284, 1158, 1105, 1099, 1076, 1072, 991, 930, 785, 783, 695, 521, 494, 385, 305, 235, 203, 177, 138, 124, 95, 76, 63, 62, 55, 38]}, "positions_Å": "O115 11.97 9.35 16.69; H116 11.05 9.60 16.87; C118 8.01 7.93 19.08; C119 8.93 8.11 17.87; C120 8.97 9.49 17.41; C121 9.03 10.66 17.09; C122 9.18 12.06 16.73; C123 10.57 12.38 16.17; H124 8.35 8.54 19.92; H125 8.00 6.88 19.40; H126 6.99 8.21 18.84; H127 8.58 7.47 17.06; H128 9.94 7.79 18.11; H129 8.42 12.33 15.98; H130 8.98 12.67 17.61; H131 11.34 12.16 16.91; H132 10.63 13.43 15.90; H133 10.77 11.78 15.28"}, "reactions": [{"sort": "addition of the face's O–H across its C≡C bond", "equation": "O–H* + hexyne → O–(hexyne·H)*", "reacting_bonds": {"where_the_path's_search_began": "at an O atom bonded to two Ti, with the proton of a neighbour, an OH bonded to one Ti", "bonds_to_form": ["H111–C120", "C121–O24"], "bonds_to_break": ["O81–H111"]}, "outcome": "One saddle was found on the path.", "doubts": ["Some of these results are doubtful; see the notes after them."], "values": [{"quantity": "barrier, from the bound molecule to the highest saddle", "eV": {"r²SCAN+rVV10": 1.06, "HSE06-D3(BJ)": 1.17, "optB88-vdW": 0.96, "rev-vdW-DF2": 0.95, "ωB97M-V": 1.25}, "agreement": "The slab's 5 methods with dispersion span 0.30 eV, or 28% of r²SCAN+rVV10's value."}, {"quantity": "energy of the highest saddle, from the reactants apart", "eV": {"r²SCAN+rVV10": 0.12, "HSE06-D3(BJ)": 0.09, "optB88-vdW": -0.13, "rev-vdW-DF2": 0.11, "ωB97M-V": 0.28}, "agreement": "The slab's 5 methods with dispersion disagree on the sign, and span 0.41 eV, or 342% of r²SCAN+rVV10's value."}, {"quantity": "reaction energy with all the products on the surface, from the reactants apart", "eV": {"r²SCAN+rVV10": -1.28, "HSE06-D3(BJ)": -1.47, "optB88-vdW": -1.32, "rev-vdW-DF2": -1.15, "ωB97M-V": -1.24}, "agreement": "The slab's 5 methods with dispersion agree on the sign, and span 0.32 eV, or 25% of r²SCAN+rVV10's value."}], "states": [{"state": "the path's start", "is": "a minimum", "energy_eV": -0.78, "lengths_Å": {"H111–C120": 2.12, "C121–O24": 3.34, "O81–H111": 0.98}, "bonded_neighbours_Å": {"O24": "Ti13 1.80, Ti67 1.84", "O81": "H111 0.98, Ti73 1.79", "H111": "O81 0.98", "C120": "C121 1.21, C119 1.46", "C121": "C120 1.21, C122 1.45"}, "bader_charges_e": {"O24": -1.12, "O81": -1.16, "H111": 0.62, "C120": -0.19, "C121": -0.26, "sum over the atoms from the gas": 0.05}, "gap_eV": {"r²SCAN+rVV10": 2.13, "HSE06-D3(BJ)": 3.14}, "dipole_e_Å": 0.42}, {"state": "the saddle", "is": "a saddle", "energy_eV": 0.12, "lengths_Å": {"H111–C120": 1.13, "C121–O24": 2.45, "O81–H111": 1.69}, "angles_deg": {"O81–H111–C120": 172}, "imaginary_wavenumber_per_cm": 78, "bonded_neighbours_Å": {"O24": "Ti13 1.82, Ti67 1.87", "O81": "Ti73 1.67", "H111": "C120 1.13", "C120": "H111 1.13, C121 1.27, C119 1.53", "C121": "C120 1.27, C122 1.41"}, "bader_charges_e": {"O24": -1.13, "O81": -1.0, "H111": 0.3, "C120": 0.2, "C121": -0.42, "sum over the atoms from the gas": 0.5}, "gap_eV": {"r²SCAN+rVV10": 3.21, "HSE06-D3(BJ)": 4.31}, "dipole_e_Å": 0.88}, {"state": "the path's end", "is": "a minimum", "energy_eV": -1.28, "lengths_Å": {"H111–C120": 1.09, "C121–O24": 1.41, "O81–H111": 2.18}, "bonded_neighbours_Å": {"O24": "C121 1.41, Ti13 1.95, Ti67 2.01", "O81": "Ti73 1.64", "H111": "C120 1.09", "C120": "H111 1.09, C121 1.33, C119 1.49", "C121": "C120 1.33, C122 1.50, O24 1.41"}, "bader_charges_e": {"O24": -1.22, "O81": -0.95, "H111": 0.06, "C120": 0.0, "C121": 0.37, "sum over the atoms from the gas": 0.62}, "gap_eV": {"r²SCAN+rVV10": 1.69, "HSE06-D3(BJ)": 2.63}, "dipole_e_Å": 0.39, "other_bonds_since_the_reactants": "O5–Ti67 formed"}], "vibrations_at_its_top": {"method": "r²SCAN+rVV10, harmonic, with imaginary wavenumbers written as negative", "moving_atoms": "C6H11O", "zero_point_energy_less_the_reactants_eV": -0.02, "wavenumbers_per_cm": [3139, 3129, 3125, 3106, 3094, 3062, 3043, 3040, 3025, 2821, 2469, 1913, 1503, 1496, 1489, 1483, 1480, 1404, 1398, 1344, 1326, 1308, 1287, 1227, 1216, 1097, 1088, 1082, 1052, 1032, 975, 908, 887, 804, 771, 757, 698, 555, 469, 400, 299, 247, 236, 231, 213, 153, 135, 130, 107, 84, 75, 66, 43, -87]}, "positions_Å": {"the saddle": "Ti13 7.32 8.35 13.99; O24 6.82 8.09 15.73; Ti67 5.05 7.61 16.11; Ti73 5.40 10.79 13.92; O81 5.70 11.09 15.54; H111 7.21 10.71 16.19; C118 10.24 11.96 16.32; C119 8.98 11.77 17.15; C120 8.17 10.53 16.75; C121 8.48 9.33 17.04; C122 9.02 8.14 17.57; C123 8.36 7.58 18.82; H124 10.89 11.08 16.40; H125 10.78 12.84 16.68; H126 10.01 12.12 15.27; H127 8.31 12.62 17.02; H128 9.23 11.69 18.21; H129 9.12 7.38 16.78; H130 10.08 8.46 17.73; H131 8.32 8.33 19.62; H132 8.93 6.72 19.18; H133 7.34 7.26 18.60", "the path's end": "Ti13 7.42 8.42 13.81; O24 7.01 8.25 15.71; Ti67 5.06 7.80 15.87; Ti73 5.33 10.75 13.90; O81 5.58 11.06 15.49; H111 7.66 10.65 15.99; C118 10.04 11.71 16.71; C119 9.23 10.70 17.53; C120 8.22 10.02 16.67; C121 7.93 8.71 16.67; C122 8.50 7.66 17.58; C123 8.02 7.80 19.03; H124 10.54 11.20 15.88; H125 10.79 12.20 17.32; H126 9.39 12.48 16.29; H127 8.72 11.23 18.34; H128 9.89 9.97 17.99; H129 8.23 6.68 17.19; H130 9.59 7.73 17.54; H131 8.29 8.77 19.44; H132 8.47 7.02 19.65; H133 6.93 7.69 19.08"}, "notes_on_the_results": {"doubts": ["At the saddle none of the step's own bonds is clearly forming or breaking: each is either well beyond a bond's length or little changed by the unstable mode, in which H128 moves most. So it's either a very loose saddle or that of another motion on the way, such as a group's turning. Values that rest on it are this path's, and a better path may lie lower."]}}], "rates": {"about": "Rates are by transition-state theory, from each named method's energies on r²SCAN+rVV10's structures, with a value for each temperature. The spread is the range of the methods' logarithms. rev-vdW-DF2 and optB88-vdW are close kin, so their agreement shows little. Gases are ideal, with their translation, rigid rotation, symmetry number and spin. Calculated vibrations are r²SCAN+rVV10's harmonic ones, of the whole molecule and of the surface's light atoms that it engages. A small imaginary one counts as real, and any under 50 cm⁻¹ is raised to that. Every site is taken to cover 0.2 nm², to match the calculated one, to ignore its neighbours and to trap each molecule that strikes it while it's empty. Desorption follows from that by detailed balance. “At once” marks a constant over kT/h, about 10¹³ s⁻¹, where this theory fails and no spread is given. A reaction's rate is how fast an unreacted site is converted for good, if that were its only reaction. A product can fall back until its by-product leaves, or until a further step uses it up, which is assumed to take a second. Only the time that a site spends unreacted is counted, so a rate can exceed that step's. The rate includes the wait for a molecule, so it can't exceed the collisions, and methods that all reach that limit may still differ on the barrier. Tunnelling, other conformers and a weakly bound molecule's free gliding are left out, so the spread isn't the whole error. These are single steps on an ideal face, and not rates of growth.", "celsius": [150, 250, 350, 450], "gas_pressure_Pa": 10, "log10_collisions_with_a_site_per_second": [4.5, 4.4, 4.4, 4.3], "the_whole_molecule": {"vibrations": "calculated", "entropy_of_adsorption_J_per_mol_K_at_250_C_and_1_bar": -168, "desorption": {"log10_prefactor_per_second_at_250_C": 17.0, "arrhenius_activation_energy_eV_at_250_C": {"r²SCAN+rVV10": 0.83, "rev-vdW-DF2": 0.72, "optB88-vdW": 0.97, "HSE06-D3(BJ)": 0.96, "ωB97M-V": 0.86}, "log10_rate_constant_per_second": {"r²SCAN+rVV10": [7.1, 9.0, 10.3, 11.2], "rev-vdW-DF2": [8.3, 10.0, 11.1, 11.9], "optB88-vdW": [5.4, 7.6, 9.1, 10.1], "HSE06-D3(BJ)": [5.5, 7.7, 9.2, 10.2], "ωB97M-V": [6.7, 8.7, 10.0, 10.9], "spread": [2.9, 2.4, 2.0, 1.8]}}, "log10_share_of_sites_taken_if_it_did_not_react": {"r²SCAN+rVV10": [-2.7, -4.6, -5.9, -6.8], "rev-vdW-DF2": [-3.9, -5.6, -6.7, -7.5], "optB88-vdW": [-1.0, -3.2, -4.7, -5.8], "HSE06-D3(BJ)": [-1.1, -3.3, -4.8, -5.9], "ωB97M-V": [-2.3, -4.3, -5.6, -6.6], "spread": [2.9, 2.4, 2.0, 1.7]}}, "reactions": [{"equation": "O–H* + hexyne → O–(hexyne·H)*", "note": "By r²SCAN+rVV10 at 250 °C its product mostly falls back, so its rate rests on the assumed further step, and would be higher if that is quicker.", "vibrations": "calculated", "over_its_transition_state_from_the_bound_molecule": {"log10_prefactor_per_second_at_250_C": 11.6, "arrhenius_activation_energy_eV_at_250_C": {"r²SCAN+rVV10": 0.98, "rev-vdW-DF2": 0.87, "optB88-vdW": 0.88, "HSE06-D3(BJ)": 1.09, "ωB97M-V": 1.18}, "log10_rate_constant_per_second": {"r²SCAN+rVV10": [-0.1, 2.1, 3.6, 4.7], "rev-vdW-DF2": [1.2, 3.2, 4.5, 5.5], "optB88-vdW": [1.1, 3.1, 4.5, 5.5], "HSE06-D3(BJ)": [-1.4, 1.1, 2.8, 4.0], "ωB97M-V": [-2.4, 0.2, 2.1, 3.4], "spread": [3.6, 3.0, 2.4, 2.1]}}, "log10_reverse_rate_constant_per_second": {"r²SCAN+rVV10": [-1.6, 1.4, 3.4, 4.9], "rev-vdW-DF2": [0.1, 2.7, 4.6, 5.9], "optB88-vdW": [0.9, 3.4, 5.1, 6.4], "HSE06-D3(BJ)": [-3.4, -0.1, 2.1, 3.8], "ωB97M-V": [-3.0, 0.2, 2.4, 4.0], "spread": [4.3, 3.5, 3.0, 2.6]}, "log10_rate_of_first_reaching_its_product_per_site_per_second": {"r²SCAN+rVV10": [-2.8, -2.5, -2.3, -2.1], "rev-vdW-DF2": [-2.7, -2.4, -2.2, -2.0], "optB88-vdW": [0.2, -0.1, -0.2, -0.3], "HSE06-D3(BJ)": [-2.5, -2.2, -2.0, -1.9], "ωB97M-V": [-4.7, -4.0, -3.6, -3.2], "spread": [4.9, 3.9, 3.4, 2.9]}, "log10_rate_per_site_per_second": {"r²SCAN+rVV10": [-2.8, -3.9, -5.7, -7.0], "rev-vdW-DF2": [-3.0, -5.1, -6.7, -7.9], "optB88-vdW": [-0.8, -3.5, -5.4, -6.7], "HSE06-D3(BJ)": [-2.5, -2.4, -4.2, -5.7], "ωB97M-V": [-4.7, -4.5, -6.0, -7.3], "spread": [3.9, 2.7, 2.5, 2.2]}}]}, "notes_on_the_results": {"doubts": ["This is one patch of 1.5 nm² of one glass, whose sites differ from each other and from other patches'. It has a hollow about 5 Å deep. In r²SCAN+rVV10 its three water molecules gain 1.35, 1.05 and 0.44 eV in turn, so the last is too weakly bound to stay even in moist air, and the second would probably desorb in a hot, dry reactor."]}, "run_times": ["placing of the adsorbate's starts, by geometry alone: 4 s on 4 vCPUs (Intel Xeon).", "relaxations with a learned potential, and not DFT, 2 runs (133 atoms): 2 to 44 s each on one shared H100.", "anneals by molecular dynamics, and relaxations with a learned potential, and not DFT, 2 runs (133 atoms): 42 to 43 s each on one shared H100.", "search for poses with the learned potential PET-MAD-S 1.6.0 and D3 (133 atoms): 1,394 s on 16 vCPUs (AMD EPYC).", "r²SCAN+rVV10 relaxation, with the learned potential PET-MAD choosing the steps, 10 runs (117 to 133 atoms): 60 to 151 s each on 16 vCPUs (AMD EPYC, Intel Xeon).", "r²SCAN+rVV10 single point, with a search for lower electronic states, 7 runs (117 to 133 atoms): 96 to 395 s each on 16 vCPUs (AMD EPYC).", "r²SCAN+rVV10 relaxation of a molecule in the DFT code, with the learned potential PET-MAD choosing the steps (16 atoms): 26 s on 8 vCPUs (AMD EPYC).", "r²SCAN+rVV10 single point of a molecule in the DFT code, with a search for lower electronic states (16 atoms): 35 s on 8 vCPUs (AMD EPYC).", "search for the step's paths with the learned potential PET-MAD and D3(BJ) (133 atoms): 8,074 s on 16 vCPUs (AMD EPYC).", "first guesses at the step's saddles with the learned potential PET-MAD and D3(BJ) (133 atoms): 606 s on 16 vCPUs (AMD EPYC).", "searches for saddles and their ends with a learned potential, and not DFT, 3 runs (133 atoms): 39 to 447 s each on one shared H100.", "turning groups about their bonds, with no energies: 2 s on 4 vCPUs (Intel Xeon).", "checks of the proposed structures with the learned potential PET-MAD and D3(BJ) (133 atoms): 1,200 s on 8 vCPUs (AMD EPYC).", "r²SCAN+rVV10 search for saddles and their ends in the DFT code, with the learned potential PET-MAD choosing the steps (133 atoms): 3,251 s on 16 vCPUs (AMD EPYC).", "rev-vdW-DF2 single point of a molecule in the DFT code, with a search for lower electronic states (16 atoms): 27 s on 8 vCPUs (AMD EPYC).", "optB88-vdW single point of a molecule in the DFT code, with a search for lower electronic states (16 atoms): 27 s on 8 vCPUs (AMD EPYC).", "HSE06-D3(BJ) single point of a molecule in the DFT code, with a search for lower electronic states (16 atoms): 35 s on 8 vCPUs (AMD EPYC).", "ωB97M-V single point of a molecule in the DFT code, with a search for lower electronic states (16 atoms): 96 s on 8 vCPUs (AMD EPYC).", "rev-vdW-DF2 single point, with a search for lower electronic states, 2 runs (117 to 133 atoms): 49 to 127 s each on 16 vCPUs (AMD EPYC).", "optB88-vdW single point, with a search for lower electronic states, 2 runs (117 to 133 atoms): 75 to 92 s each on 16 vCPUs (AMD EPYC, Intel Xeon).", "HSE06-D3(BJ) single point, with a search for lower electronic states, 2 runs (117 to 133 atoms): 17 to 22 s each on one H200.", "ωB97M-V single point, with a search for lower electronic states, 2 runs (117 to 133 atoms): 44 to 50 s each on one H200.", "rev-vdW-DF2 single points on 3 structures in the DFT code, with a search for lower electronic states (133 atoms): 312 s on 16 vCPUs (AMD EPYC).", "optB88-vdW single points on 3 structures in the DFT code, with a search for lower electronic states (133 atoms): 776 s on 16 vCPUs (Intel Xeon).", "HSE06-D3(BJ) single points on 3 structures in the DFT code, with a search for lower electronic states (133 atoms): 68 s on one H200.", "ωB97M-V single points on 3 structures in the DFT code, with a search for lower electronic states (133 atoms): 167 s on one H200.", "r²SCAN+rVV10 force constants by finite differences in the DFT code, 8 runs (117 to 133 atoms): 267 to 1,525 s each on 16 vCPUs (AMD EPYC).", "r²SCAN+rVV10 force constants by finite differences in the DFT code (16 atoms): 436 s on 8 vCPUs (AMD EPYC)."]}